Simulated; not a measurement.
{"formula": "TbInO3", "space_group": "P6_3cm", "property": "an insulator's band gap by Slater's half-occupation idea, a semilocal stand-in for GW", "method": {"name": "the DFT-1/2 method, starting from the crystal as relaxed in r²SCAN", "program": "VASP 6.6.1; Quantum ESPRESSO 7.5 for the free atoms' tabulated potentials", "run_in": "PBEsol-1/2", "in_general": "Ferreira, Marques and Teles's method (2008) adds to PBEsol the change in an atom's potential on losing half an electron, cut off to give the widest gap. It is self-consistent, without spin–orbit coupling. Against Tran and Blaha's measured gaps (2017), ours average 0.3 eV too wide for 32 semiconductors (at worst 1.0), and too narrow for five wide-gap oxides (0.5), seven wide-gap halides (1.0), and copper(I) oxide and halides (0.9). Quantum ESPRESSO's atomic code gives that change in the potential, and VASP the levels. Our own scripts trim the change, add it to the PAW data, choose the shells and radii, and find the band edges.", "caveats": ["Its base functional and its rule for d shells were kept here partly because the alternatives overshot measured gaps further, and this crystal may have been among those compared.", "Our PAW files hold the 4f electrons of Tb in the core, as those of a trivalent ion, so its 4f moments and levels are left out unless a method treats that shell by name."]}, "values": {"band_gap_in_PBEsol-1/2_in_eV": 4.03, "excess_of_the_least_direct_gap_over_the_band_gap_in_PBEsol-1/2_in_eV": 0.13}, "structure": {"cell": {"a": 6.312, "c": 12.279}, "sites": [["Tb", "2a", 0, 0, 0], ["Tb", "4b", "1/3", "2/3", 0.0374], ["In", "6c", 0.3335, 0, 0.2712], ["O", "2a", 0, 0, 0.3027], ["O", "4b", "1/3", "2/3", 0.2429], ["O", "6c", 0.3053, 0, 0.1004], ["O", "6c", 0.3626, 0, 0.4402]], "relaxed_in": "r²SCAN", "starting_structure": "a measured one from the Crystallography Open Database"}, "notes_on_the_results": {"notes": ["Band gap in PBEsol-1/2, by VASP, on the structure that r²SCAN gave: 4.03 eV, indirect, from a point near k = (0.38, 0, 0) to Γ. The least direct gap is 4.16 eV, at Γ. Here k is in the reciprocal axes of the conventional cell.", "In plain PBEsol, the valence top's projection on the atoms' orbitals is 87% O p. Half an electron was taken from O 2p.", "The radius was scanned on a coarser k-mesh, where plain PBEsol gives a gap of 2.08 eV. With O 2p's potential cut off at 1.24, 1.45 and 1.70 Å, the gap is 3.71, 4.01 and 3.91 eV, so 1.51 Å was taken, at the peak of a curve through those.", "With the correction, the projection is 86% O p at the valence top, and 48% In s, 20% O p and 19% O s at the conduction bottom.", "Band gap in r²SCAN itself, by our DFT code in the ground state: 2.59 eV, indirect, from a point near k = (0.38, 0, 0) to Γ."]}, "run_times": {"this_calculation": ["VASP, PBEsol-1/2 ground state and band-edge search, with the coarser runs that choose the correction (30 atoms, 32 k-points): 20 min on 16 vCPUs (Intel Xeon)."]}}